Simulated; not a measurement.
{"film": "amorphous In–Ga–Zn oxide (In:Ga:Zn = 1:3:2)", "defect": "one Cl in place of an O", "series": "Cl atoms in place of O in amorphous In–Ga–Zn oxide (In:Ga:Zn = 1:3:2), from site to site", "method": "Plane-wave PAW DFT in our DFT code, at the one k-point (¼, ¼, ¼) and at the film's own fixed lattice. r²SCAN found the structures, with the middle of a smooth cutoff at 330 eV in the searches and then at 540 eV. HSE06, DD-PBE0 and HISS are single points at those structures, at 510 eV. DD-PBE0 has 1/ε∞ = 0.294 of exact exchange, by the film's calculated ε∞, and HISS is a double range-separated hybrid. An even number of electrons was relaxed without spin, and then tested for a lower magnetic state in r²SCAN, but not in the hybrids. \"HSE06, relaxed\" is no single point, but has each structure converged again in HSE06. At each charge DFT relaxed starting structures about the site. Where a first round of those gave a form of the wanted sort, with an even number of electrons, a learned potential proposed more. The lowest form of that sort was taken, which needn't be the lowest in the cell. Where hops were searched, it then settled, step by step, into any lower minimum that it reaches with its charge kept, either over less than 0.2 eV or, if that minimum is no hop away, by a way no higher than its lowest hop. The film wasn't annealed about it. At +1 it's the ion Cl⁻ at the chosen O's site, or within 2.5 Å of it. At −1, r²SCAN searched for a form that traps two further electrons on metals, of which one lies within 4.2 Å of that site or of the ion. Where there is none, or the level (+1/−1) lies over the conduction edge, it's a shallow donor as far as this search shows, and any such trap is at most metastable. Its starts had the ion at or beside its site, so that form and level are for an ion that has had no time to diffuse away. Parting into a neutral vacancy and a distant ion is often lower, and is estimated apart, where both were calculated. That adds the vacancy's formation energy to that of the added ion that is its cell's lowest in r²SCAN, with no interaction or barrier. Charge 0 wasn't searched, since all three traps of one electron that we tested gave it to the band in a larger cell. A formation energy has the Fermi level at the same method's conduction edge, counts Cl from ½Cl₂ and O from ½O₂ at rest, and has Kumagai and Oba's correction for a charge's images. A level (q/q′) is the Fermi level at which those charges' lowest forms tie. Unless they say otherwise, levels are counted from the same method's conduction edge in the perfect cell, with its atoms at rest, so a positive one is in the band. The valence edge is that cell's highest filled level, and a level under it means that the holes would rather be in the band. Two charges' forms may lie at different places, and what is calculated from both then includes the energy of that move. The edges are from a 2×2×2 mesh through Γ. Electrons that spread over more than a quarter of the atoms are the band's, and give no value. Atoms' charges and spins, lengths and harmonic wavenumbers are r²SCAN's, the last with all but the defect's own atoms held. A free energy adds the ideal gases, those atoms' modes and an O₂'s spin states, less the chosen O's three modes for each O of the film that those atoms include or replace, and no other change in the film's vibrations or edges. To see whether the glass itself had relaxed, each of r²SCAN's forms was undone and relaxed, which can miss a gain. A form one hop away wasn't, and may include one. It's the end of a hop that was recorded, and others may end lower. In, Ga and Zn count as bonded to O, F or N within 2.65, 2.35 and 2.5 Å, and to Cl within 0.35 more. Two anions are bonded within 2.1 Å, or 2.3 with Cl. A metal's count of O leaves out an added O₂. Its bond to O is broken or made if it passes that length by 0.15 Å on both sides. Coordinates are in Å from the middle of the defect's anions, or from the O that has most of a lone hole, as are a form's distances to the chosen site and to other forms. The film's change leaves out any atom that is added or taken out, with its bonds.", "film's_making": "The film is modelled by 8 cubic, periodic and stoichiometric cells of 168 atoms, with no surface and no hydrogen of their own. A learned potential cooled each from a melt, at 10 K/ps from 1,900 to 700 K, at no pressure. r²SCAN relaxed the cells to zero pressure, though a cube keeps a shear stress of about 1 GPa, and aged them: it put a vacancy (neutral, and +2) or a proton at each O, or a hydride beside each metal atom, relaxed, undid that and relaxed again, and kept any form that was over 0.04 eV lower with no O–O or metal–metal bond. A wider search can still find lower ones. A sputtered or ALD film isn't made so, and its structure may differ.", "known_errors": "At 30 sites of ten such defects in three compositions, r²SCAN's search was repeated with up to twice the starts and other random shakes. Of their 55 forms, 51 kept their energy within 0.05 eV. The other four differed by 0.3 to 0.5 eV (20 to 35% of r²SCAN's mean gap), two each way, so a search can miss a lower form. The two that fell were among the five traps beside F or Cl, so the level (+1/−1) may well be too high, there by 0.15 eV. In cells four times as large, relaxed again in r²SCAN at the lower cutoff and with no new search, 55 formation energies moved by 0.13 eV, and 39 levels by 0.12 (root mean squares; both about 9% of that gap). Those of charged added O, of two holes and of two trapped electrons moved by up to 0.5. At the same structures, 16 r²SCAN levels differed in VASP by 0.04 eV, and 47 formation energies by 0.08 (root mean squares; 3 and 6% of that gap). At 15 sites this defect's formation energy at +1 was higher there, by 0.13 eV (9%) on average, for a reason that we haven't traced. From each method's conduction edge, 27 two-electron levels of added O, and of N, F or Cl in an O's place, lay on average 0.60 eV higher in r²SCAN than in the RPA with G₀W₀'s edge, and 0.42 higher in HSE06 (20 and 14% of G₀W₀'s gap). DD-PBE0's and HISS's differed from the RPA's by 2 and 4% of it (root mean squares).", "lab_check": "No energy or level of this defect in an amorphous film was compared with a measurement, so those and their trends with composition are unchecked. In crystals, the enthalpies of making ZnCl₂, GaCl₃ and InCl₃ from their metals' oxides and Cl₂, with O₂ given off, were compared with measured ones, at 298 K and with r²SCAN's harmonic modes. HSE06's were 0.06 eV off for each Cl (a root mean square; 25% of these small enthalpies), within our bar of 0.2 eV, r²SCAN's 28%, DD-PBE0's 24% and HISS's 9%. HSE06's changes between metals were off by 12% of the measured changes, within our bar of 50%. None has dispersion, which would lower these open crystals, so errors may cancel there. HSE06's gap of amorphous InGaZnO₄ is 21% under measured ones, and DD-PBE0's and HISS's are 8 to 9% over.", "cell": {"atoms": "In12 Ga36 Zn24 O96", "side_Å": 12.89, "film's_density_g/cm³": 5.48}, "site": "cell 5, site 78 (InGaZn2), an O that was chosen at random, apart from its cell's others", "that_O_in_the_perfect_film": {"its_metals_(and_how_many_O_each_has)": "Ga at 1.79 Å (4 O), Zn at 1.94 Å (4 O), Zn at 2.10 Å (5 O), In at 2.41 Å (6 O)", "Bader_charge_e": -1.31, "electron's_potential_energy_over_the_mean_at_O_eV": 0.16, "atoms_within_3.5_Å_of_it_xyz": "O 0.00 0.00 0.00; Ga -0.63 1.57 0.60; Zn -1.12 -1.28 -0.94; Zn 1.13 -1.41 1.05; In 2.11 0.89 -0.75; O 0.61 2.45 -0.55; O -0.05 -2.63 -0.02; O 2.49 0.11 1.18; O 0.00 1.91 2.32; O 2.47 -1.07 -1.46; O 0.38 -1.05 2.98; O -0.43 -1.59 -2.73; O -1.94 2.51 -0.36; O -2.98 -1.03 -0.52"}, "cell's_gap_eV": {"r²SCAN": 1.63, "HSE06": 2.81, "DD-PBE0": 3.96, "HISS": 3.77, "HSE06, relaxed": 2.85}, "calculated_static_permittivity_in_the_correction": 11.3, "charges": [{"charge": "+1", "starting_structures": "35", "it_is": "a chloride ion", "its_anions": [{"atom": "Cl", "its_metals_(and_how_many_O_each_has)": "Zn at 2.28 Å (3 O), In at 2.90 Å (5 O)", "Bader_charge_e": -0.67}], "from_the_chosen_site_Å": 2.35, "film's_change": {"furthest_move": "Ga by 2.01 Å", "move_over_0.5_Å": "2 Ga and 4 O", "bonds_broken": "1 In–O and 4 Ga–O", "bonds_made": "4 Ga–O"}, "atoms_within_3.5_Å_xyz": "Cl 0.00 0.00 0.00; Zn -0.64 -1.90 1.08; O 1.13 1.93 1.66; O 0.07 -2.85 -0.54; In 2.55 0.40 1.32; Ga 0.17 2.90 0.38; O 0.75 2.61 -1.33; O -3.07 0.34 -0.47; Ga 1.87 -2.57 -0.43; O 3.16 0.87 -0.75; O 2.90 -1.61 0.76; O -2.49 -1.70 1.65; O -1.53 -0.68 -3.07", "its_own_atoms'_wavenumbers_cm⁻¹": [278, 150, 122], "formation_energy_eV": {"r²SCAN": 2.16, "HSE06": 2.52, "DD-PBE0": 3.0, "HISS": 3.04, "HSE06, relaxed": 2.48}, "of_which_the_images'_correction_in_r²SCAN_eV": 0.07, "to_add_for_a_free_energy_eV": {"against": "1 bar of Cl₂ and 0.2 bar of O₂"}}, {"charge": "−1", "starting_structures": "46, of which 30 shared their charge with a band, or had no bond to hold it", "it_is": "a chloride ion, with two electrons trapped near it", "its_anions": [{"atom": "Cl", "its_metals_(and_how_many_O_each_has)": "Zn at 2.39 Å (2 O), Ga at 2.64 Å (4 O)", "Bader_charge_e": -0.69}], "trapped_electrons": {"of_the_highest_filled_level": "Ga with 3 O has 25% (and gains 0.76 e), Zn with 2 O has 19% (and gains 0.46 e)", "closest_of_those_metals": "Ga–Zn at 2.36 Å, against 3.27 in the perfect film"}, "from_the_chosen_site_Å": 2.53, "film's_change": {"furthest_move": "O by 1.36 Å", "move_over_0.5_Å": "1 O and 1 Zn", "bonds_broken": "1 Zn–O", "bonds_made": "1 Zn–O"}, "atoms_within_3.5_Å_xyz": "Cl 0.00 0.00 0.00; Zn -0.66 -0.76 2.17; Ga 1.68 -2.04 0.01; O 0.19 -2.87 -0.61; In -1.16 -2.07 -1.89; O 0.56 2.94 -0.87; O 2.35 -1.27 -1.65; O -3.06 0.87 -0.23; O 1.08 2.25 2.01; O 2.87 -1.09 1.08; O -1.66 -0.18 -2.81; In 2.74 0.90 1.68; O 0.44 -2.35 2.35; Ga -0.24 3.28 0.78; Ga -0.23 1.35 3.13; O 3.13 1.41 -0.39; Ga -3.34 -0.83 0.39; O -2.59 -1.07 2.07", "its_own_atoms'_wavenumbers_cm⁻¹": [209, 189, 132], "trapped_electrons'_Kohn–Sham_level_from_the_conduction_edge_eV": {"r²SCAN": -0.92, "HSE06": -1.64, "DD-PBE0": -2.67, "HISS": -2.26, "HSE06, relaxed": -1.64}, "formation_energy_eV": {"r²SCAN": 2.09, "HSE06": 2.02, "DD-PBE0": 1.56, "HISS": 1.85, "HSE06, relaxed": 1.98}, "of_which_the_images'_correction_in_r²SCAN_eV": 0.13, "to_add_for_a_free_energy_eV": {"against": "1 bar of Cl₂ and 0.2 bar of O₂"}}], "between_the_charges'_forms_in_r²SCAN_Å": {"+1 and −1": 0.6}, "levels_from_the_conduction_edge_eV": {"(+1/−1)": {"r²SCAN": -0.03, "HSE06": -0.25, "DD-PBE0": -0.72, "HISS": -0.59, "HSE06, relaxed": -0.25}}, "stablest_of_these_charges_at_the_conduction_edge,_before_any_hop": {"r²SCAN": "−1", "HSE06": "−1", "DD-PBE0": "−1", "HISS": "−1", "HSE06, relaxed": "−1"}, "those_methods_agree_on_it": true, "formation_energy_of_this_site's_bare_vacancy,_before_any_settling_elsewhere,_by_charge_eV": {"+2": {"r²SCAN": 4.02, "HSE06": 4.44, "DD-PBE0": 5.49, "HISS": 5.55, "HSE06, relaxed": 4.5}, "0": {"r²SCAN": 2.99, "HSE06": 2.81, "DD-PBE0": 2.91, "HISS": 3.22, "HSE06, relaxed": 2.81}}, "energy_of_filling_it_from_½Cl₂,_with_electrons_at_the_conduction_edge_eV": {"from charge 0 to +1": {"r²SCAN": -0.83, "HSE06": -0.29, "DD-PBE0": 0.09, "HISS": -0.18, "HSE06, relaxed": -0.33}, "from charge +2 to +1": {"r²SCAN": -1.86, "HSE06": -1.92, "DD-PBE0": -2.5, "HISS": -2.51, "HSE06, relaxed": -2.01}}, "if_it_parts_into_that_vacancy_and_a_distant_ion": {"added_ions_compared_in_this_cell": 1, "formation_energy_of_the_lowest_at_−1_eV": {"r²SCAN": -1.03, "HSE06": -0.99, "DD-PBE0": -1.56, "HISS": -1.62, "HSE06, relaxed": -1.03}, "its_sum_with_the_neutral_vacancy's_eV": {"r²SCAN": 1.96, "HSE06": 1.82, "DD-PBE0": 1.35, "HISS": 1.6, "HSE06, relaxed": 1.79}, "that_sum_over_the_searched_form_at_−1_eV": {"r²SCAN": -0.13, "HSE06": -0.19, "DD-PBE0": -0.21, "HISS": -0.25, "HSE06, relaxed": -0.2}, "level_(+1/−1)_with_that_sum,_from_the_conduction_edge_eV": {"r²SCAN": -0.1, "HSE06": -0.35, "DD-PBE0": -0.82, "HISS": -0.72, "HSE06, relaxed": -0.35}}, "notes": ["At charge +1, this is the form into which it settled while its hops were searched, 0.05 eV under the first search's lowest in r²SCAN. ", "At charge −1 the ion lies 2.5 Å from its site, so that form may be better seen as an added ion near a neutral vacancy.", "At charge +1, the film doesn't go back once the defect is undone, but in r²SCAN stays 1.50 eV over where it began."], "note_on_the_runs": "A run of rough relaxations has up to four, with the time of all and the steps of the longest.", "run_times": ["rough r²SCAN relaxations of a search, in our DFT code, 40 runs (168 atoms): 80 to 2,421 s each on 4 vCPUs (AMD EPYC, AMD EPYC 9755, Intel Xeon).", "relaxations with a learned potential, and not DFT (168 atoms): 6 s on one shared H100.", "r²SCAN relaxation and single point, in our DFT code, 5 runs (168 atoms): 149 to 324 s each on 8 vCPUs (AMD EPYC, AMD EPYC 9755, Intel Xeon).", "single points in HSE06, DD-PBE0, HISS, with the search for lower states, in our DFT code, 3 runs (168 atoms): 40 to 91 s each on one H100.", "HSE06 relaxation and single point, in our DFT code, 3 runs (168 atoms): 28 to 29 s each on one H100.", "r²SCAN force constants by finite differences, in our DFT code, 4 runs (168 atoms): 195 to 644 s each on 8 vCPUs (AMD EPYC, Intel Xeon).", "the molecule Cl₂ in each method, with its modes, in our DFT code (2 atoms): 507 s on 8 vCPUs (Intel Xeon).", "the molecule O₂ in each method, in our DFT code (2 atoms): 68 s on one H200.", "rough r²SCAN relaxations of a search, in our DFT code (168 atoms): 69 s on 8 vCPUs (AMD EPYC).", "single points in HSE06, DD-PBE0, HISS, with the search for lower states, in our DFT code (168 atoms): 50 s on one H200.", "HSE06 relaxation and single point, in our DFT code (168 atoms): 25 s on one H200.", "single points in r²SCAN, HSE06, DD-PBE0, HISS, with the search for lower states, in our DFT code (168 atoms): 118 s on one H200.", "single points in HSE06, with the search for lower states, in our DFT code (168 atoms): 45 s on one H100."]}